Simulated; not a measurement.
{"formula": "HoMnO3", "space_group": "P6_3cm", "property": "the elastic constants, and the bulk, shear and Young's moduli", "method": {"name": "small strains, starting from the crystal as relaxed in r²SCAN+rVV10", "program": "our DFT code", "run_in": "r²SCAN+rVV10", "as_run": ["Our DFT code strained the relaxed crystal, in r²SCAN+rVV10."], "in_general": "The cell is strained slightly along each independent direction, its atoms are relaxed, and the elastic constants are read from the stresses, in the ground state's own method and magnetic order. The moduli are Hill's means for a dense polycrystal at 0 K. They say how a perfect crystal gives at first, and nothing of when it yields or breaks. Our DFT code, VASP or ABINIT gives the forces and stresses, and our own scripts fit the constants to them. Outside our DFT code they also relax the atoms, and they correct VASP's stress for its cutoff.", "caveats": ["Our PAW files hold the 4f electrons of Ho in the core, as those of a trivalent ion, so its 4f moments and levels are left out unless a method treats that shell by name."]}, "notes": ["Our DFT code strained the relaxed crystal, in r²SCAN+rVV10."], "values": {"bulk_modulus_in_GPa": 178, "shear_modulus_in_GPa": 79, "Young's_modulus_in_GPa": 207}, "structure": {"cell": {"a": 6.056, "c": 11.393}, "sites": [["Ho", "2a", 0, 0, 0], ["Ho", "4b", "1/3", "2/3", 0.0469], ["Mn", "6c", 0.3337, 0, 0.2769], ["O", "2a", 0, 0, 0.3002], ["O", "4b", "1/3", "2/3", 0.2571], ["O", "6c", 0.3042, 0, 0.1138], ["O", "6c", 0.3617, 0, 0.4399]], "relaxed_in": "r²SCAN+rVV10", "starting_structure": "a measured one from the Crystallography Open Database"}, "notes_on_the_results": {"notes": ["Elastic constants in GPa (atoms relaxed under strains of about 1%, x along a and y in the plane of a and b, averaged over magnetic domains): C₁₁ = 240, C₁₂ = 124, C₁₃ = 139, C₃₃ = 355, C₄₄ = 104.", "A polycrystal, by Hill's mean: bulk modulus 178 GPa, shear modulus 79.1 GPa, Young's modulus 207 GPa, Poisson's ratio 0.31."], "on_the_method": {"caveats": ["Its ground state is ferrimagnetic by opposed spins, unequal in size or number, on sites that are all alike in the starting structure."]}}, "run_times": {"this_calculation": ["Our DFT code, r²SCAN+rVV10 relaxation in a fixed cell for the elastic constants, 7 runs (30 atoms, 144 k-points, spin-polarised): from 96 s (2 steps) to 7.3 min (6 steps) on 16 vCPUs, summing to 25 min."]}}